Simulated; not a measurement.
{"title": "Diffusion of Cd through Ti, by vacancies", "series": ["Cd in elemental metals, on the host's site", "Guests in Ti, on the host's site"], "method": "Plane-wave PAW DFT in our DFT code, in a neutral periodic cell of the ideal crystal, of fixed size, at 0 K, with no zero-point energy or spin–orbit coupling. The learned potential PET-OMat-S 1.0 proposed starting structures, and gives none of the values. r²SCAN relaxed them with quicker settings: a 2×2×2 k-mesh, a smearing of 0.2 eV, coarser grids, larger cores for a host's late metals, and plane waves that fade out around 390 eV. r²SCAN's energies are single points at those structures, on a 6×6×5 mesh (interpolated from a coarser one) with that cutoff at 390 eV and a search for lower electronic and magnetic states, and are extrapolated from a smearing of 0.1 eV to none. PBEsol, RPBE and optB86b-vdW gave single points on the coarse mesh, with spin only where r²SCAN has moments and with those structures stretched to each one's own lattice, and take r²SCAN's correction for the mesh.", "search": "The potential found 7 forms and tried 37 paths between them. r²SCAN then made 8 relaxations, screened the saddles that could matter by single points, and made 10 climbing-image elastic bands, from bent starts. No saddle's vibrations were calculated. The search allows one vacancy, within 5.2 Å of the guest, and at most one host atom on a wrong site, so it leaves out clusters of vacancies. This is diffusion through the perfect lattice, while in a real film grain boundaries are often much faster.", "definitions": "The migration barrier is the highest saddle of the lowest path found on which the guest can travel without end, over the defect's lowest form. The pair has to travel as a whole, so the vacancy must also get round the guest, or leave it and come back. A binding energy is positive where the two attract. The activation energies are the highest saddle over the lone guest on its site, with and without the cost of making the vacancy, and hold at low temperature while few guests are paired. But where a vacancy costs less than the binding energy, most guests on these sites are paired in equilibrium, so the one with equilibrium vacancies counts from the pair, and equals the migration barrier. Clusters aren't allowed for. A guest that prefers another sort of site has to pay that difference too. A removed host atom joins the host. A relaxation volume is by how much the defect would swell the crystal at a fixed shape (which the bulk modulus also assumes), and directions are on the conventional cell's three axes.", "known_errors": "Against measurements, the main method's activation energies were 7% off on average (0.23 eV, and at worst 32% too low, for Pt in Pt) for self-diffusion in 9 metals, and 6% off on average (0.22 eV, and at worst 17% too high, for Al in Zr) for 14 solutes in Ni, W, Ti and Zr. Differences between guests in one host were off by 0.28 eV, which is 74% of their mean size, and 10 of the 11 over 0.3 eV had the right sign. That misses our mark for the differences. The barrier wasn't checked apart from the other terms. In tests, a final mesh 1.6 times as dense moved 9 barriers by 0.01 eV on average (0.4% of their size, and 0.03 eV at most), and 21 vacancies' formation energies by 0.03 eV on average (1.4% of their size, and 0.13 eV at most). Cells of twice the size moved 14 barriers by 0.09 eV on average (3.0% of their size, and 0.39 eV at most), and 12 vacancies' formation energies by 0.07 eV on average (2.3% of their size, and 0.29 eV at most). VASP in our DFT code's place moved 7 barriers by 0.01 eV on average (0.3% of their size, and 0.02 eV at most), and 4 vacancies' formation energies by 0.01 eV on average (0.3% of their size, and 0.02 eV at most). The search can miss a lower path or form. Of 53 routes that a test searched again, twice as hard and with other potentials, 4 ended with a saddle or a resting form over 0.1 eV lower, and 2 with one that much higher, by up to 23% of the barrier. Binding energies are less sure in proportion. The denser mesh moved 7 of them by 0.03 eV on average (9% of their size, and 0.06 eV at most), and the larger cells moved 10 by 0.04 eV (10%, and 0.14 eV at most).", "doubts": ["Some of these results are doubtful; see the notes after them."], "host": {"name": "Ti", "structure": "hexagonal close-packed", "space_group": "P6_3/mmc (194)", "r²SCAN lattice constants, Å": [2.936, 2.936, 4.639], "r²SCAN bulk modulus, GPa": 117, "supercell": "96 sites, at least 11.74 Å from their images"}, "values": {"migration barrier, eV": {"r²SCAN": 0.67, "PBEsol": 0.6, "RPBE": 0.69, "optB86b-vdW": 0.62}, "vacancy's formation energy, eV": {"r²SCAN": 2.34, "PBEsol": 2.22, "RPBE": 2.08, "optB86b-vdW": 2.18}, "activation energy with equilibrium vacancies, eV": {"r²SCAN": 2.82, "PBEsol": 2.65, "RPBE": 2.6, "optB86b-vdW": 2.62}, "binding energy of the lowest pair, eV": {"r²SCAN": 0.19, "PBEsol": 0.16, "RPBE": 0.18, "optB86b-vdW": 0.17}, "activation energy at a fixed concentration of vacancies, eV": {"r²SCAN": 0.48, "PBEsol": 0.44, "RPBE": 0.51, "optB86b-vdW": 0.44}, "r²SCAN binding energy of a pair 5.09 Å apart, partly with the quicker settings, eV": -0.01, "the path's highest hop that moves the guest": {"in which": "the guest moves 2.61 Å", "its top over the lowest pair, eV": {"r²SCAN": 0.67, "PBEsol": 0.58, "RPBE": 0.56, "optB86b-vdW": 0.56}}, "directions": "That barrier is for travel within the (0 0 1) plane or any equivalent. A vacancy that goes further than 5.2 Å from the guest wasn't tried, and might open more directions at that barrier.", "migration barrier in all three dimensions (an upper bound), eV": {"r²SCAN": 0.87, "PBEsol": 0.75, "RPBE": 0.71, "optB86b-vdW": 0.72}, "agreement": "r²SCAN, PBEsol, RPBE and optB86b-vdW put the migration barrier from 0.60 to 0.69 eV, a spread of 13% of r²SCAN's value."}, "rates": {"about": "Each is log₁₀ of a rate in s⁻¹, as ν exp(−E/kT) with that functional's energy. ν is 1.9 THz, the frequency in a sine-shaped well of the limiting hop's r²SCAN height, length and mass. That leaves out the entropy and the number of equivalent hops, which can add two or more decades, and an error of 0.1 eV is 0.75 decades at 400 °C.", "one pair's passages over the highest saddle": {"100 °C": {"r²SCAN": 3.2, "PBEsol": 4.1, "RPBE": 2.9, "optB86b-vdW": 3.9}, "400 °C": {"r²SCAN": 7.2, "PBEsol": 7.8, "RPBE": 7.1, "optB86b-vdW": 7.7}, "800 °C": {"r²SCAN": 9.1, "PBEsol": 9.5, "RPBE": 9.0, "optB86b-vdW": 9.4}}, "one guest atom's, with equilibrium vacancies": {"100 °C": {"r²SCAN": -25.8, "PBEsol": -23.6, "RPBE": -22.8, "optB86b-vdW": -23.2}, "400 °C": {"r²SCAN": -8.8, "PBEsol": -7.6, "RPBE": -7.2, "optB86b-vdW": -7.4}, "800 °C": {"r²SCAN": -0.9, "PBEsol": -0.2, "RPBE": 0.1, "optB86b-vdW": -0.0}}}, "the lowest form, in r²SCAN": {"form": "The guest is on a site of Ti, 0.09 Å from its centre. Empty site: Ti (2.8 Å from the guest).", "guest's nearest atoms' distances, Å": {"Ti": [2.88, 2.88, 2.91, 2.91, 2.93, 2.97, 2.97, 2.98, 2.98, 2.98, 2.98]}, "guest's moment, μB": 0.03, "relaxation volume, Å³": -3.1, "atoms around the guest (x y z from it, Å)": "Ti -1.51 -0.90 2.28; Ti 0.02 1.75 2.28; Ti 1.41 -2.55 -0.05; Ti 2.91 0.06 -0.05; Ti 1.48 -0.85 -2.37; Ti -0.03 1.73 -2.41; Ti -1.51 -0.84 -2.41; Ti -2.98 0.05 -0.07; Ti 1.49 2.58 -0.11; Ti -1.49 -2.58 -0.11; Ti -1.53 2.55 -0.07"}, "the highest saddle, in r²SCAN": {"on a hop in which": "the guest moves 2.61 Å", "guest's nearest atoms' distances, Å": {"Ti": [2.69, 2.8, 2.8, 2.85, 3.08, 3.08, 3.08, 3.08]}, "guest's moment, μB": 0.02, "relaxation volume, Å³": -3.0, "atoms around the guest (x y z from it, Å)": "Ti 0.00 2.69 0.00; Ti 0.00 -1.28 -2.49; Ti 0.00 -1.28 2.49; Ti 0.00 -2.85 0.00; Ti -1.44 1.48 -2.29; Ti 1.43 1.48 -2.29; Ti -1.44 1.47 2.29; Ti 1.43 1.48 2.30"}, "path": {"about": "Energies here are r²SCAN's with the quicker settings, over form A, which is the lowest with the final ones. These hops can be repeated without end, and each round advances the guest by 2.54 Å along [2 1 0] on average.", "forms": {"A": {"energy, eV": 0.0, "form": "The guest is on a site of Ti, 0.09 Å from its centre. Empty site: Ti (2.8 Å from the guest)."}, "B": {"energy, eV": 0.17, "form": "The guest is on a site of Ti, 0.06 Å from its centre. Empty site: Ti (4.1 Å from the guest)."}, "C": {"energy, eV": 0.07, "form": "The guest is on a site of Ti, 0.18 Å from its centre. Empty site: Ti (2.8 Å from the guest)."}}, "hops": [{"from": "A", "to": "B", "in which": "an atom of Ti moves 3.05 Å", "top, eV": 0.69}, {"from": "B", "to": "C", "in which": "an atom of Ti moves 2.81 Å", "top, eV": 0.67}, {"from": "C", "to": "C", "in which": "the guest moves 2.61 Å", "top, eV": 0.66}, {"from": "C", "to": "B", "in which": "an atom of Ti moves 2.81 Å", "top, eV": 0.67}, {"from": "B", "to": "A", "in which": "an atom of Ti moves 3.05 Å", "top, eV": 0.69}]}, "notes_on_the_results": {"doubts": ["The final run for another saddle fell 0.10 eV into another electronic or magnetic state, and the atoms weren't relaxed again."]}, "run_times": ["r²SCAN relaxation of the perfect supercell, in our DFT code (96 atoms): 96 s on 16 vCPUs (AMD EPYC).", "r²SCAN single points at the full cutoff, on the fine mesh with a search for lower electronic states, and on the coarse mesh, in our DFT code, 2 runs (95 to 96 atoms): 514 to 851 s each on 16 vCPUs (AMD EPYC).", "single points in PBEsol, RPBE, optB86b-vdW, in our DFT code, 2 runs (95 to 96 atoms): 118 to 123 s each on 8 vCPUs (AMD EPYC).", "relaxations of a reference crystal or molecule in each functional, in our DFT code, 4 runs (2 atoms): 6 to 20 s each on 8 vCPUs (AMD EPYC, AMD EPYC 9755, Intel Xeon 6975P-C).", "a search for forms and paths with the learned potential PET-OMat-S 1.0, which only proposes structures (95 atoms): 164 s on 8 vCPUs (Intel Xeon).", "a stretch of the search for the lowest path, which is many r²SCAN relaxations and elastic bands, in our DFT code (95 atoms): 220 s on one H100.", "r²SCAN single points at the full cutoff, on the fine mesh with a search for lower electronic states, and on the coarse mesh, in our DFT code, 9 runs (95 to 96 atoms): 40 to 140 s each on one H100.", "single points in PBEsol, RPBE, optB86b-vdW, in our DFT code, 2 runs (95 to 96 atoms): 14 to 162 s each on one H100.", "a search for single sites' forms with the learned potential PET-OMat-S 1.0, which only proposes structures, 2 runs (95 to 96 atoms): 46 to 112 s each on 4 vCPUs (AMD EPYC).", "r²SCAN relaxations of one site, in our DFT code, 2 runs (95 to 96 atoms): 204 to 255 s each on 8 vCPUs (AMD EPYC, AMD EPYC 9755)."]}